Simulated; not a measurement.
{"formula": "NbPdSi", "space_group": "Pnma", "property": "electron–phonon coupling and superconductivity", "method": {"name": "Harmonic phonons and their coupling to the electrons by linear response in r²SCAN, without spin–orbit coupling, and then the isotropic Eliashberg equations, with an assumed μ* of 0.13, the conventional value (arXiv:cond-mat/9604124), which we take at the phonons' root mean square energy", "program": "dft", "known_error": "In our tests on 39 superconductors it gave 0.3 to 5.5 times the measured transition temperature, and typically 1.3 times, on 20 its λ was typically 1.5 times the value inferred from experiment, and a few metals that hardly superconduct, or don't, got transitions of up to 12 K."}, "notes": ["The mesh of phonons stands for a supercell 11 Å wide. The electrons' smearing of 0.4 eV, with which the phonons were calculated, can hide a weak charge-density wave. For the sums over the Fermi surface, the phonons and their coupling were interpolated onto a much denser mesh.", "Our own script gets the gap at 0 K, which is Δ and not 2Δ, from the isotropic transition by Mitrović's fit, the coherence length from that gap, and the penetration depth from λ and the plasma energy, as means over directions for a crystal without defects."], "values": {"electron_phonon_coupling_lambda": 0.55, "lambda_by_the_element_that_moves": {"Nb": 0.22, "Pd": 0.25, "Si": 0.08}, "three_lowest_branches_share_of_lambda_percent": 17, "most_strongly_coupled_share_of_the_zone_that_gives_half_of_lambda_percent": 41, "superconducting_temperature_K": 2.2, "superconducting_temperature_at_other_mu_star_K": {"0.10": 3.4, "0.16": 1.3}, "superconducting_temperature_anisotropic_K": 2.3, "superconducting_temperature_by_mcmillans_formula_K": 2.4, "superconducting_temperature_by_allen_and_dynes_formula_K": 2.4, "superconducting_gap_meV": 0.33, "gap_spread_percent": 31, "london_penetration_depth_nm": 87, "coherence_length_nm": 120, "sommerfeld_coefficient_with_phonon_enhancement_mJ_per_K2_per_mol_of_formula_units": 6.2, "states_of_both_spins_at_fermi_level_per_eV_per_atom": 0.57, "plasma_energy_eV": 2.8, "root_mean_square_fermi_speed_1e6_m_per_s": 0.29, "coupling_weighted_logarithmic_mean_phonon_energy_meV": 18, "coupling_weighted_root_mean_square_phonon_energy_meV": 21, "lambda_times_mean_square_phonon_energy_meV2": 250, "phonon_energy_below_which_half_of_lambda_lies_meV": 17, "highest_phonon_energy_meV": 48}, "structure": {"cell": {"a": 6.463, "b": 3.755, "c": 7.447}, "sites": [["Nb", "4c", 0.0275, 0.25, 0.1637], ["Pd", "4c", 0.1479, 0.25, 0.5624], ["Si", "4c", 0.2692, 0.25, 0.8697]], "relaxed_in": "r²SCAN", "starting_structure": "a calculated one from the Materials Project"}, "ground_state": {"method": "r²SCAN", "program": "dft", "energy_above_hull_meV_per_atom": 0, "magnetic_order": "none"}, "notes_on_the_results": {"notes": ["The anisotropic transition temperature is from equations that let the gap vary over the Fermi surface, and follow the density of states away from the Fermi level. At a quarter of that temperature, the middle 90% of the states at the Fermi level have gaps of 0.29 to 0.40 meV, a spread of 31% of their mean.", "With an eighth of the points on the mesh for the Fermi surface, λ comes out within 1%, and the transition within 0.1 K. The full mesh's density of states is within 3% of the converged one. The phonons' own mesh wasn't refined. At q = (0, 0, 0.5), q = (0, 0.5, 0), q = (0, 0.5, 0.5), q = (0.5, 0, 0.5), q = (0.5, 0.5, 0) and q = (0.5, 0.5, 0.5) in the reciprocal axes of the cell that is given, where a distortion would double the primitive cell, the phonons are merely interpolated, so an instability there could be missed."]}, "run_times": {"this_property": ["r²SCAN single point (12 atoms, 54 k-points): 7 s on 4 vCPUs (AMD EPYC).", "r²SCAN single point (12 atoms, 500 k-points): 11 s on 16 vCPUs (AMD EPYC).", "r²SCAN relaxation (12 atoms, 224 k-points, 3 steps): 9 s on 16 vCPUs (AMD EPYC).", "r²SCAN DFPT electron–phonon coupling with its ground state, Boltzmann resistivity and Eliashberg equations (12 atoms, 324 k-points, 12-point q-mesh, 6,144-point fine k- and q-mesh): 48 min on 60 vCPUs (Intel Xeon).", "Together these used 48 vCPU-hours."]}}